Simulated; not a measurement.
{"formula": "Hf2Co2Ga", "space_group": "Immm", "property": "magnetic ground state among collinear orders", "method": {"name": "r²SCAN", "program": "dft", "known_error": "On metals of V to Ni other than oxides and halides in our tests, it told rightly whether a magnet has a net moment or is an antiferromagnet in 82 of 96, made strong magnets' net moments 14% too large on average, and gave moments to 13 of 22 that have no magnetic order. Its competing phases and elements may have used any of our builds. Put on one zero, their energies agreed within 0.13 meV per atom in nine of ten, but about one magnetic run in fifty ended in another state."}, "notes": ["The moments are spins alone, and a site's is that within a sphere whose radius is about 0.4 of its atom's shortest bond.", "The values with spin–orbit coupling rest on a further run, with no atom moved and the spins started along c. All the others leave it out.", "The polarisation is averaged over about 0.1 eV.", "Moments that are too large can reverse the polarisation's sign, as they do in iron.", "r²SCAN puts the magnetic metals Cr, Fe and Co too low in energy beside many of their compounds, so one that has been made can seem unstable, most of all where that element is among its competing phases.", "In our tests r²SCAN made most magnetic metals' net moments too large, a few by over half. A weak moment can be several times too large, and even a large one may not be real."], "caution": "Some of these results are doubtful; see the notes after them.", "values": {"magnetic_order": "ferromagnetic", "kind_of_order_is_decided_in_this_method": true, "net_moment_μB_per_formula_unit": 1.56, "magnetisation_T": 0.23, "site_moments_μB": {"Hf": -0.08, "Co": 0.96}, "spin_polarisation_at_fermi_level_percent": 26, "with_spin_orbit": {"sizes_of_spin_moments_μB": {"Co": 0.95}, "net_spin_moment_μB_per_formula_unit": 1.54}, "without_it_on_the_same_k_points": {"sizes_of_spin_moments_μB": {"Co": 0.96}, "net_spin_moment_μB_per_formula_unit": 1.55}, "list_of_orders": [{"order": "parallel spins", "energy_meV_per_magnetic_atom": 0}, {"order": "spins opposed in none of the Co–Co pairs at 2.88 Å, half at 4.01 Å and 1/4 at 4.31 Å", "energy_meV_per_magnetic_atom": 14.2}, {"order": "spins opposed in none of the Co–Co pairs at 2.88 Å, all at 4.01 Å and half at 4.31 Å", "energy_meV_per_magnetic_atom": 18.4}, {"order": "spins opposed in all of the Co–Co pairs at 2.88 Å, none at 4.01 Å and half at 4.31 Å", "energy_meV_per_magnetic_atom": 18.5}]}, "structure": {"cell": {"a": 4.014, "b": 5.094, "c": 7.609}, "sites": [["Hf", "4i", 0, 0, 0.293], ["Co", "4g", 0, 0.2822, 0], ["Ga", "2b", 0, 0.5, 0.5]], "relaxed_in": "r²SCAN", "starting_structure": "a calculated one, made by putting other elements into a structure from the Materials Project or the Crystallography Open Database and relaxing it with the learned potential PET-OMat"}, "ground_state": {"method": "r²SCAN", "program": "dft", "energy_above_hull_meV_per_atom": 78}, "notes_on_the_results": {"notes": ["By their coarse meshes of k-points, the list's energies can be several meV off.", "This is the lowest state found from 12 collinear starts. The list's distances and energies, per Co, are from rougher runs with fewer k-points, on the structure relaxed from parallel spins. An order that turns over less often, as with two layers up and two down, or unevenly, as with one spin in four, lies closer to parallel spins, at +13.1 meV per Co with the full k-points, but isn't counted as the best other state. The list leaves out further states, from +22 up."]}}